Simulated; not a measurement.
{"formula": "CuCoGaF6", "space_group": "P-31c", "property": "magnetic ground state among collinear orders", "method": {"name": "r²SCAN+U (U = 2.3 eV on Co)", "program": "dft", "known_error": "On oxides and halides with a U in our tests, it told rightly whether a magnet has a net moment or is an antiferromagnet in 158 of 184, missed measured ordered moments by 0.3 μB on average, and gave an order to 10 of 11 that really have none. Its competing phases and elements may have used any of our builds. Put on one zero, their energies agreed within 0.13 meV per atom in nine of ten, but about one magnetic run in fifty ended in another state."}, "notes": ["The moments are spins alone, and a site's is that within a sphere whose radius is about 0.4 of its atom's shortest bond.", "In our tests on five chlorides and bromides, the gap in r²SCAN with a U was up to 1.5 eV too narrow. We have tested no fluoride, whose gap may be several eV too narrow."], "caution": "Some of these results are doubtful; see the notes after them.", "values": {"magnetic_order": "antiferromagnetic", "kind_of_order_is_decided_in_this_method": false, "net_moment_μB_per_formula_unit": 0.0, "site_moments_μB": {"Co": [2.64, -2.64]}, "list_of_orders": [{"order": "spins opposed in 2/3 of the Co–Co pairs at 5.22 Å and 2/3 at 5.47 Å", "energy_meV_per_magnetic_atom": -0.3}, {"order": "spins opposed in 2/3 of the Co–Co pairs at 5.22 Å and half at 5.47 Å", "energy_meV_per_magnetic_atom": -0.2}, {"order": "spins opposed in 2/3 of the Co–Co pairs at 5.22 Å and 1/3 at 5.47 Å", "energy_meV_per_magnetic_atom": -0.2}, {"order": "the ground state's order (spins opposed in none of the Co–Co pairs at 5.22 Å and all at 5.47 Å)", "energy_meV_per_magnetic_atom": -0.2}, {"order": "parallel spins", "energy_meV_per_magnetic_atom": 0}]}, "structure": {"cell": {"a": 5.223, "c": 9.13}, "sites": [["Cu", "2b", 0, 0, 0], ["Co", "2c", "1/3", "2/3", 0.25], ["Ga", "2d", "2/3", "1/3", 0.25], ["F", "12i", 0.0212, 0.3667, 0.637]], "relaxed_in": "r²SCAN+U (U = 2.3 eV on Co)", "starting_structure": "a calculated one from the Alexandria database"}, "ground_state": {"method": "r²SCAN+U", "program": "dft", "energy_above_hull_meV_per_atom": 122}, "notes_on_the_results": {"notes": ["By their coarse meshes of k-points, the list's energies can be several meV off.", "The lowest orders that were compared lie within 1 meV per magnetic atom of each other, so in this method the crystal would order only below about 10 K, if at all, unless other pairs of spins couple more strongly.", "In a separate calculation of its elastic constants at 0 K, a strain lowered the structure's energy, so it came out mechanically unstable. These values are for it undistorted.", "The magnetic order is undecided, since the lowest states are too close to rank with confidence. One of them has a net moment of 3.0 μB per formula unit, and the values are for another. Spins are parallel out to 5.22 Å, and opposed in all of the Co–Co pairs at 5.47 Å and in all at 7.56 Å. The spins form alternating (001) layers, 4.6 Å apart.", "This is the lowest state found from seven collinear starts. The list's distances and energies, per Co, are from rougher runs with fewer k-points, on the structure relaxed from parallel spins. With the full k-points, and relaxed only where that promised a gain, this state lies 0.2 meV per Co below parallel spins. Relaxing this order promised next to no gain, so its structure is the one to which the parallel start relaxed. The order that is lowest in the list has no final run to set against this one, so the pattern of the opposed spins is in doubt. The list leaves out further states, from −0.1 up.", "The electrons with a U may settle in several states, and this is the lowest that a search found in this cell."]}}